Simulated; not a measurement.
{"stack": "orthorhombic Hf₀.₅Zr₀.₅O₂ between W(001) electrodes", "model": "The clean cell has 258 atoms and an area of 133 Å², with sides of 11.4 and 11.7 Å. It repeats the electrode and the oxide with no vacuum, so it's a shorted capacitor with two interfaces, whose outer planes of metal are 18.3 Å apart. The electrode is 6 atomic planes of bcc W(001). It's strained by +3.0% and −1.2% in the plane, to fit the oxide, which has r²SCAN's lattice. The oxide has its exact formula, with no further oxygen for the electrode. Its interior is polarised across the layers, from interface 2 towards interface 1, and its planes of Hf and Zr alternate. From interface 1 to 2, its planes of 10 cations have 10, 20, 20, 20, 20, 18 and 12 O atoms before, between and after them. At interface 2 the electrode has drawn O outwards, so that the oxide's outer layers there are rebuilt and have O vacancies of their own. The learned potential PET-MAD annealed its faces from 2200 K, with springs that kept the electrode whole and the layers from mixing. r²SCAN took the lowest of 3 such stacks, tried 14 local disturbances on it (none of the last round lowered it by over 0.06 eV), and relaxed its atoms and period. It is one model, and a real interface has many structures.", "method": "Plane-wave PAW DFT, with waves that fade out about a cutoff of 510 eV and end at 561, a shifted 2×2×1 k-mesh and 0.2 eV of Gaussian smearing, extrapolated to none. The meta-GGA r²SCAN relaxed all the atoms. The screened hybrid HSE06, the meta-GGA LAK and the GGA PBEsol are single points on its structures. Each functional's last run had a search for lower electronic states, and a free spin unless a note says otherwise. A hybrid gives the oxide the widest gap of these, and is the least suited to the metal. The edges of orthorhombic Hf₀.₅Zr₀.₅O₂ are its own crystal's, unstrained, over the whole zone and with r²SCAN's shift from spin–orbit coupling. The edges are lined up by the potential at the oxide's inner atoms, and followed along its slope to 2 Å from the metal's outer plane.", "known_errors": "Against 10 measured barriers for electrons, in stacks with stoichiometric interfaces, HSE06 was 1.34 eV off on average (42% of their size), mostly too low. That failed our check, as it did no better between like cases than predicting no change. Against 8 measured barriers for electrons, in stacks with oxidised interfaces, HSE06 was 0.80 eV off on average (25% of their size), mostly too low. That failed our check, as it did no better between like cases than predicting no change. A defect's shift of the barrier had the measured sign in 9 of 9 cases in HSE06, as a median over sites, though 7 of those medians were under 0.1 eV. No formation energy or size of a shift was checked.", "notes": ["In PBEsol the oxide's inner atoms hold a little charge at the Fermi level, in the tails of the electrode's states or in states of their own."], "barriers_from_the_fermi_level_eV": {"interface 1": {"electrons": {"HSE06": 1.09, "LAK": 0.78, "r²SCAN": 0.76, "PBEsol": 0.59}, "holes": {"HSE06": 4.48, "LAK": 3.8, "r²SCAN": 3.69, "PBEsol": 3.28}}, "interface 2": {"electrons": {"HSE06": 1.59, "LAK": 1.29, "r²SCAN": 1.24, "PBEsol": 1.04}, "holes": {"HSE06": 3.98, "LAK": 3.28, "r²SCAN": 3.21, "PBEsol": 2.83}}}, "rise_of_an_electron's_energy_towards_interface_2_eV_per_nm": {"HSE06": {"orthorhombic Hf₀.₅Zr₀.₅O₂": 0.35}, "LAK": {"orthorhombic Hf₀.₅Zr₀.₅O₂": 0.36}, "r²SCAN": {"orthorhombic Hf₀.₅Zr₀.₅O₂": 0.34}, "PBEsol": {"orthorhombic Hf₀.₅Zr₀.₅O₂": 0.32}}, "bader_electrons_gained_by_the_electrode_per_nm2_of_interface": {"HSE06": -1.98, "LAK": -1.98, "r²SCAN": -1.98, "PBEsol": -1.98}, "states_at_the_fermi_level_per_eV_and_oxide_atom_by_distance_from_interface_1": {"HSE06": {"3 Å": 0.119, "5 Å": 0.012, "7 Å": 0.0, "9 Å": 0.0, "11 Å": 0.0, "14 Å": 0.007, "16 Å": 0.1}, "LAK": {"3 Å": 0.152, "5 Å": 0.018, "7 Å": 0.0, "9 Å": 0.0, "11 Å": 0.0, "14 Å": 0.009, "16 Å": 0.124}, "r²SCAN": {"3 Å": 0.165, "5 Å": 0.02, "7 Å": 0.0, "9 Å": 0.0, "11 Å": 0.0, "14 Å": 0.01, "16 Å": 0.134}, "PBEsol": {"3 Å": 0.192, "5 Å": 0.029, "7 Å": 0.002, "9 Å": 0.0, "11 Å": 0.0, "14 Å": 0.014, "16 Å": 0.162}}, "bonds_from_the_electrode_to_the_oxide_in_r²SCAN": {"interface 1": {"W–Hf": {"per_nm2": 4.5, "mean_angstrom": 3.31}, "W–O": {"per_nm2": 9.8, "mean_angstrom": 2.09}}, "interface 2": {"W–O": {"per_nm2": 9.0, "mean_angstrom": 1.98}, "W–Zr": {"per_nm2": 1.5, "mean_angstrom": 3.34}}}, "structure_in_r²SCAN": {"lattice_angstrom": [[11.392, 0.0, 0.0], [0.388, 11.673, 0.0], [0.27, -0.43, 26.058]], "atoms_angstrom": ["W 9.47 11.42 0.05", "W 6.58 12.90 -0.14", "W 10.19 6.91 0.04", "W 7.56 8.68 -0.02", "W 4.90 10.63 -0.12", "W 2.54 12.19 -0.02", "W 8.28 4.20 0.06", "W 5.72 6.24 -0.09", "W 3.36 7.55 -0.08", "W 0.65 9.61 -0.01", "W 3.95 3.29 0.10", "W 1.49 5.44 -0.15", "W -0.53 2.38 0.08", "W 9.06 13.66 1.43", "W 9.80 9.14 1.44", "W 7.24 10.94 1.43", "W 4.61 12.76 1.54", "W 10.54 4.68 1.44", "W 7.98 6.48 1.46", "W 5.42 8.29 1.51", "W 2.80 10.01 1.43", "W 0.26 11.84 1.46", "W 6.13 3.77 1.46", "W 3.58 5.52 1.51", "W 0.98 7.38 1.47", "W 1.70 2.88 1.47", "W 9.45 11.38 3.08", "W 6.86 13.20 3.06", "W 10.17 6.91 3.10", "W 7.61 8.70 3.09", "W 5.01 10.48 3.06", "W 2.46 12.29 3.10", "W 8.33 4.23 3.11", "W 5.78 6.02 3.08", "W 3.20 7.79 3.07", "W 0.63 9.59 3.10", "W 3.90 3.32 3.13", "W 1.33 5.10 3.07", "W -0.50 2.43 3.09", "W 9.08 13.66 4.59", "W 9.83 9.15 4.64", "W 7.24 10.96 4.54", "W 4.66 12.74 4.61", "W 10.51 4.68 4.61", "W 7.96 6.48 4.65", "W 5.40 8.24 4.65", "W 2.83 10.04 4.60", "W 0.27 11.85 4.60", "W 6.12 3.78 4.60", "W 3.54 5.56 4.64", "W 0.98 7.35 4.63", "W 1.71 2.87 4.61", "W 9.45 11.38 6.18", "W 6.90 13.25 6.21", "W 10.15 6.89 6.29", "W 7.63 8.78 6.24", "W 5.02 10.45 6.20", "W 2.46 12.27 6.28", "W 8.27 4.23 6.27", "W 5.75 5.96 6.20", "W 3.17 7.79 6.21", "W 0.68 9.62 6.24", "W 3.91 3.34 6.27", "W 1.28 5.05 6.21", "W -0.50 2.43 6.20", "W 9.30 13.64 7.69", "W 10.14 9.12 7.90", "W 7.23 11.04 7.48", "W 4.72 12.75 7.59", "W 10.36 4.66 7.74", "W 7.89 6.80 7.82", "W 5.39 7.89 7.83", "W 2.93 9.98 7.71", "W 0.13 11.82 7.68", "W 6.05 3.80 7.74", "W 3.44 5.59 7.82", "W 0.98 7.32 7.69", "W 1.69 2.86 7.67", "O 3.16 10.33 9.68", "O 1.26 14.11 9.63", "O 4.78 12.64 9.60", "O 6.05 3.38 9.72", "O 4.42 6.86 9.29", "O 9.67 9.72 9.79", "O 7.15 11.08 9.39", "O 10.26 12.66 9.33", "O 10.97 4.79 9.74", "O 13.32 6.17 9.27", "Hf 1.73 4.29 10.26", "Hf 2.74 12.40 9.74", "Hf 4.26 8.79 10.38", "Hf 5.49 5.27 10.35", "Hf 6.34 1.31 10.22", "Hf 7.72 9.17 9.93", "Hf 9.10 5.94 10.19", "Hf 11.01 11.12 10.53", "Hf 10.27 2.83 10.31", "Hf 12.32 7.49 10.55", "O 3.56 4.65 11.23", "O 6.06 9.19 11.26", "O 2.61 2.13 11.43", "O 7.91 2.21 11.41", "O 4.93 6.92 11.67", "O 10.50 6.91 11.39", "O 7.45 11.44 11.64", "O 12.90 11.60 11.38", "O 9.37 4.32 11.56", "O 11.79 9.26 11.41", "O 3.95 10.38 12.09", "O 2.65 8.12 11.57", "O 5.74 4.15 12.24", "O 5.23 1.37 12.06", "O 8.32 8.36 11.82", "O 7.36 5.86 11.45", "O 9.95 10.68 12.28", "O 10.40 1.33 11.81", "O 12.79 5.89 11.87", "O 11.83 3.54 11.91", "Zr 3.30 6.29 12.77", "Zr 2.08 9.96 12.71", "Zr 5.77 11.02 12.75", "Zr 4.11 2.94 12.66", "Zr 7.66 3.94 12.73", "Zr 6.59 7.58 12.72", "Zr 10.11 8.70 12.76", "Zr 8.89 12.34 12.77", "Zr 12.35 1.67 12.69", "Zr 11.00 5.20 12.84", "O 3.42 4.60 13.96", "O 5.96 9.25 13.93", "O 7.94 2.32 14.04", "O 2.61 2.09 14.00", "O 10.41 6.95 13.96", "O 5.02 6.75 14.12", "O 12.85 11.61 13.95", "O 7.48 11.45 14.13", "O 9.47 4.46 14.05", "O 11.95 9.10 14.01", "O 2.56 7.31 14.42", "O 3.19 9.88 14.59", "O 5.02 11.90 14.57", "O 5.24 2.91 14.61", "O 7.06 4.98 14.53", "O 7.75 7.56 14.46", "O 9.51 9.54 14.62", "O 10.15 12.28 14.58", "O 11.55 2.63 14.47", "O 12.19 5.24 14.55", "Hf 1.87 3.64 15.30", "Hf 3.13 11.89 15.31", "Hf 4.27 8.33 15.32", "Hf 5.16 4.89 15.30", "Hf 6.31 1.35 15.34", "Hf 7.59 9.60 15.30", "Hf 8.74 6.00 15.31", "Hf 11.20 10.68 15.25", "Hf 9.68 2.57 15.31", "Hf 12.07 7.28 15.29", "O 3.38 4.41 16.54", "O 5.81 9.07 16.52", "O 2.48 1.90 16.54", "O 7.86 2.08 16.59", "O 4.91 6.58 16.64", "O 10.31 6.74 16.47", "O 7.32 11.24 16.59", "O 12.71 11.40 16.54", "O 9.37 4.26 16.57", "O 11.83 8.92 16.63", "O 3.74 10.97 17.09", "O 3.13 8.34 17.06", "O 5.83 3.99 17.10", "O 5.19 1.34 17.09", "O 8.23 8.62 17.03", "O 7.64 6.01 17.10", "O 10.06 10.69 16.98", "O 10.31 1.66 17.06", "O 12.75 6.32 17.05", "O 12.11 3.65 17.03", "Zr 3.20 6.34 17.89", "Zr 2.04 9.87 17.90", "Zr 5.62 11.00 17.85", "Zr 4.11 2.88 17.87", "Zr 7.70 3.97 17.88", "Zr 6.53 7.55 17.87", "Zr 10.08 8.70 17.82", "Zr 9.01 12.19 17.83", "Zr 12.20 1.58 17.85", "Zr 11.00 5.19 17.76", "O 3.55 4.66 19.10", "O 5.95 9.34 19.11", "O 7.99 2.31 19.18", "O 2.57 2.20 19.10", "O 10.42 6.97 18.96", "O 5.08 6.87 19.27", "O 12.95 11.62 19.12", "O 7.44 11.52 19.10", "O 9.53 4.46 19.13", "O 11.95 9.16 19.36", "O 2.64 7.31 19.66", "O 3.35 9.84 19.61", "O 5.05 11.99 19.61", "O 5.28 2.91 19.68", "O 7.07 4.97 19.66", "O 7.84 7.67 19.57", "O 9.45 9.79 19.43", "O 10.19 12.28 19.51", "O 11.52 2.61 19.57", "O 12.25 5.26 19.53", "Hf 1.79 3.64 20.35", "Hf 3.21 11.73 20.45", "Hf 4.35 8.36 20.62", "Hf 5.15 5.01 20.37", "Hf 6.44 1.34 20.43", "Hf 7.60 9.68 20.25", "Hf 8.84 6.08 20.32", "Hf 11.12 10.75 20.57", "Hf 9.66 2.56 20.41", "Hf 12.06 7.22 20.23", "O 3.28 4.44 21.65", "O 6.18 8.93 21.72", "O 2.53 1.83 21.64", "O 5.79 3.90 22.02", "O 4.85 6.52 21.89", "O 10.41 6.70 21.43", "O 8.33 13.88 21.78", "O 12.85 11.22 21.68", "O 9.46 4.32 21.73", "O 14.50 8.28 22.27", "O 4.10 10.79 22.10", "O 2.32 11.96 24.10", "O 6.59 5.43 24.14", "O 5.26 1.19 22.11", "O 7.55 11.19 21.60", "O 7.68 6.26 22.02", "O 10.40 9.56 21.93", "O 10.29 1.04 21.88", "O 12.71 6.44 21.99", "O 11.96 3.43 22.03", "Zr 3.06 6.30 23.04", "Zr 2.86 9.87 23.63", "Zr 6.02 10.96 22.98", "Zr 4.16 2.79 22.55", "Zr 7.60 4.31 22.73", "Zr 6.41 7.42 23.34", "Zr 10.20 8.93 23.93", "Zr 9.27 12.90 23.51", "Zr 12.17 1.35 22.76", "Zr 11.18 5.31 22.78", "O 0.93 9.21 24.03", "O 4.21 14.98 24.34", "O 8.50 3.26 24.21", "O 1.52 5.05 24.00", "O 8.05 8.46 23.98", "O 5.20 9.37 24.12", "O 11.24 13.56 24.21", "O 7.34 12.32 24.04", "O 10.36 6.63 24.11", "O 9.77 11.00 24.10"]}, "run_times": ["relaxation with r²SCAN (258 atoms): 137 s on 16 vCPUs (AMD EPYC).", "single point with r²SCAN (258 atoms): 785 s on 32 vCPUs (AMD EPYC).", "single point with HSE06 (258 atoms): 244 s on one H100.", "single point with LAK (258 atoms): 1,555 s on 32 vCPUs (AMD EPYC).", "single point with PBEsol (258 atoms): 696 s on 32 vCPUs (AMD EPYC)."]}